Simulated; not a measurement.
{"formula": "CuC10N4H4S4Cl2", "space_group": "P-1", "property": "relaxed structure and formation energy", "method": {"name": "r²SCAN+rVV10", "program": "dft", "known_error": "On molecular and organic crystals with hydrogen in our tests, none with a Hubbard U, it put 14 formation energies 0.1 eV per atom below their measured enthalpies, and made volumes 5% too small, on average. Its competing phases and elements may have used any of our builds. Put on one zero, their energies agreed within 0.13 meV per atom in nine of ten, but about one magnetic run in fifty ended in another state."}, "notes": ["The hull is built from a list of measured and predicted phases of these elements, in the same method. Most of those were relaxed by a learned potential and then loosely by DFT, which in a few left the potential's cell as it was.", "In our tests the cohesive energies of 22 transition metals missed by 0.4 eV per atom on average, and a compound carries its elements' errors in proportion.", "An organic compound can lie far above the hull and still keep, since its bonds change only over high barriers.", "A label such as C1 counts that element's sites, in the structure's order.", "The formation energy is relative to fcc Cu, graphite, N₂ molecules, H₂ molecules, orthorhombic S₈ and Cl₂ molecules.", "Our list of phases has no other structure of this formula, so none was compared.", "r²SCAN binds monovalent Cu in halides too weakly against divalent Cu and the metal, by 0.3 to 0.5 eV for each Cu atom in our tests against measurement. So it makes the real CuCl, CuBr and CuI unstable, and halides with less Cu too stable.", "Its gap is called direct or indirect in the zone of the magnetic cell, which is twice as large as the crystal's primitive cell and folds its bands.", "Without a U, the gap in r²SCAN+rVV10 of a compound with moments on an open d shell can be several times too narrow.", "r²SCAN+rVV10 can choose the wrong magnetic order, or give one to a crystal that really has none."], "values": {"formation_energy_eV_per_atom": 0.057, "energy_above_hull_meV_per_atom": 293, "cohesive_energy_eV_per_atom": 4.93, "band_gap_eV": 0.29, "gap_is_direct": false, "least_direct_gap_eV": 0.32, "density_g_per_cm3": 2.21, "volume_Å3_per_atom": 13.31, "magnetic_order": "antiferromagnetic", "kind_of_order_is_decided_in_this_method": true, "net_moment_μB_per_formula_unit": 0.0, "dimensions_of_bonding": 1, "is_polar": false, "nearest_neighbours_Å": {"C–H": 1.08, "C–N": 1.31, "C–C": 1.35, "C–S": 1.73, "Cu–N": 2.09, "Cu–Cl": 2.23}, "neighbours": {"Cu": "2 N at 2.09 Å and 4 Cl (2 at 2.23 and 2 at 2.98 Å) [CuN₂Cl₄ octahedron, uneven bonds, angles 85 to 95°]", "C1 and C2": "1 H at 1.08 to 1.09 Å, 1 N at 1.34 to 1.35 Å and 1 C at 1.38 Å (N–C–C 122°)", "C3 and C4": "1 N at 1.31 to 1.33 Å, 1 C at 1.42 Å (N–C–C 120 to 122°) and 1 S at 1.73 to 1.74 Å", "C5": "1 C at 1.35 Å and 2 S at 1.75 Å", "N1": "2 C at 1.31 and 1.34 Å (117° apart)", "N2": "2 C at 1.33 and 1.35 Å (117° apart) and 1 Cu at 2.09 Å", "H1 and H2": "1 C at 1.08 to 1.09 Å", "S1 and S2": "2 C at 1.73 to 1.75 Å (94 to 95° apart)", "Cl": "2 Cu at 2.23 and 2.98 Å (93° apart)"}, "shortest_distances_of_other_pairs_Å": {"Cu–C": 2.94, "Cu–Cu": 3.81}, "lowest_mixture_of_other_formulas": [{"formula": "C", "share_of_atoms": 0.4}, {"formula": "NH4Cl", "space_group": "P-43m", "share_of_atoms": 0.24, "formation_energy_eV_per_atom": -0.706, "structure_is_from": "the Materials Project"}, {"formula": "N2", "space_group": "P4_2/mnm", "share_of_atoms": 0.12, "formation_energy_eV_per_atom": -0.047, "structure_is_from": "the Materials Project"}, {"formula": "S", "share_of_atoms": 0.12}, {"formula": "CuCl2", "space_group": "C2/m", "share_of_atoms": 0.06, "formation_energy_eV_per_atom": -0.804, "structure_is_from": "the Materials Project"}, {"formula": "CuS2", "space_group": "Pnnm", "share_of_atoms": 0.06, "formation_energy_eV_per_atom": -0.214, "structure_is_from": "the Materials Project"}], "energy_above_that_mixture_meV_per_atom": 293}, "measured": ["Measured at 298 K: a = 3.872 Å, b = 7.955 Å, c = 11.400 Å, α = 98.28°, β = 98.27° and γ = 91.54° (Ichikawa et al., Inorganic Chemistry, 2006; COD 4332716). The relaxed volume is 3.1% smaller. In the measured cell, the relaxed fractional coordinates put every atom but H within 0.11 Å of its measured place, and every H within 0.37 Å. A measured place of H is often rough, above all where it was found with X-rays, which hardly see H and put it too near the atom that it is bonded to.", "Measured: volume 13.74 Å³/atom (298 K, diffraction)."], "structure": {"cell": {"a": 3.807, "b": 7.917, "c": 11.31, "alpha": 99.29, "beta": 97.78, "gamma": 91.88}, "sites": [["Cu", "1a", 0, 0, 0], ["C", "2i", 0.0601, 0.6605, 0.8576], ["C", "2i", 0.0787, 0.5326, 0.7607], ["C", "2i", 0.1336, 0.1565, 0.2717], ["C", "2i", 0.134, 0.2943, 0.3696], ["C", "2i", 0.4076, 0.0471, 0.4629], ["N", "2i", 0.0192, 0.4448, 0.3539], ["N", "2i", 0.0389, 0.1811, 0.1582], ["H", "2i", 0.1278, 0.6405, 0.9499], ["H", "2i", 0.1708, 0.4082, 0.7751], ["S", "2i", 0.2534, 0.9613, 0.3112], ["S", "2i", 0.2956, 0.2557, 0.5138], ["Cl", "2i", 0.3448, 0.1716, 0.9205]], "relaxed_in": "r²SCAN+rVV10", "before_relaxation": {"source": "a measured one from the Crystallography Open Database", "space_group": "P-1", "cell": {"a": 3.872, "b": 7.955, "c": 11.4, "alpha": 98.28, "beta": 98.27, "gamma": 91.54}, "sites": [["Cu", "1a", 0, 0, 0], ["C", "2i", 0.049, 0.661, 0.86], ["C", "2i", 0.061, 0.535, 0.767], ["C", "2i", 0.138, 0.158, 0.271], ["C", "2i", 0.143, 0.293, 0.3652], ["C", "2i", 0.406, 0.046, 0.4633], ["N", "2i", 0.034, 0.444, 0.3486], ["N", "2i", 0.044, 0.182, 0.1568], ["H", "2i", 0.0444, 0.6207, 0.9337], ["H", "2i", 0.1016, 0.4394, 0.7753], ["S", "2i", 0.2597, 0.9629, 0.312], ["S", "2i", 0.2922, 0.2536, 0.5102], ["Cl", "2i", 0.342, 0.1688, 0.9206]]}}, "notes_on_the_results": {"notes": ["DFT reaches this structure both by itself and after a learned potential has taken the relaxation's first steps. No distortion of lower symmetry was looked for, except any that an order of spins or orbitals brings, so the crystal may be unstable against one.", "Through its 2 N and 4 Cl, Cu shares edges with 2 Cu. That count leaves out C and S.", "The strongest bonds, judged by their lengths, form chains, and the shortest contact between those is H–Cl at 2.59 Å. Between atoms other than H it is N–S at 2.97 Å."]}, "run_times": {"relaxation_and_ground_state": ["The learned potential PET-MAD, first guess at the structure, which DFT may not use (25 atoms): 14 s on 4 vCPUs (Intel Xeon).", "r²SCAN+rVV10 single point, 16 runs: from 9 s (25 atoms, 72 k-points, light settings) to 29 s (25 atoms, 160 k-points, spin-polarised) on 16 vCPUs (AMD EPYC), summing to 4.6 min.", "r²SCAN+rVV10 relaxation, 6 runs (spin-polarised): from 20 s (25 atoms, 72 k-points, 2 steps) to 48 s (50 atoms, 72 k-points, 2 steps) on 16 vCPUs (AMD EPYC), summing to 3.3 min.", "r²SCAN+rVV10 single point with band energies, 2 runs (50 atoms, 72 k-points, spin-polarised): 59 s (bands at 45 k-points) and 91 s (bands at 130 k-points) on 16 vCPUs (AMD EPYC).", "Together these used 2.8 vCPU-hours."]}}